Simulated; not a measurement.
{"series": "XPS lines: The electrode's outermost Ti site at interface 1, in a stack of monoclinic HfO₂(010) between TiN(001) electrodes with 3.7 more O per nm², by what takes it", "what_changes": "what takes it. The atom with the hole differs too, as each member says", "about": "These values are gathered from the members' own records, and the series may have further members that aren't given here. A pair of members is compared in the methods that have both. The methods disagree on it if two put it in opposite orders, each by more than any stated margin, and it's otherwise too close to tell if one is within that margin. Signs are counted likewise. A percentage is null where the mean size is within the margin. Agreement between methods doesn't show that they're right.", "quantities": [{"quantity": "the change that the defect makes in an atom's N 1s binding energy, in eV", "methods_and_checks": ["XPS binding energies by ΔSCF in VASP 6.6.1, with plane waves to 420 eV and PAW potentials, in the meta-GGA r²SCAN, the meta-GGA LAK and the GGA PBEsol, each self-consistent. A binding energy is the total energy with one core electron taken from one atom, less the ground state's, with the atoms held. The valence electrons relax about the hole. The hole is spherical and has no spin, and the other core electrons are frozen, so there are no multiplets, spin–orbit splittings, satellites or widths. The structures were relaxed beforehand in our DFT code's r²SCAN. The runs have the one k-point (¼, ¼, 0), 0.2 eV of Gaussian smearing and no spin. The electron goes to the Fermi level, so the cell stays neutral. The hole's periodic images are removed by this study's own model of a Gaussian charge between grounded plates, with the oxide's calculated optical permittivity. The metal's electrons screen the hole, partly on its own atom, whose gain is counted in the bands within about 1 eV of the Fermi level. Holes are made only in the metal and within about 5.5 Å of it, since in so small a cell a further one and its images can pull the oxide's conduction band down to the Fermi level. The defect has the lowest form that a search found near its site, from starts that were built by rule or proposed by learned potentials. It's named as it was built, and its bonds show what it became. Only a few of the added and near atoms have a hole. Most near ones were picked for a bond to an added atom or for the largest change of their potential in our DFT code, so they aren't typical. The Fermi level sets its charge. Its own images are removed by that model too, with the static permittivity and a charge that is fitted to the far atoms' levels. Each binding energy is calculated as a difference from the same line in a gas, and put on an absolute scale by the measured N 1s at 405.56 eV in NH₃ (as given in Huang, J. Chem. Theory Comput., 20, 7990, 2024). A shift uses no measured value. Against measurements, this study's HSE06 values (r²SCAN's at metals) were off on average by 0.32 eV (28.4%) in 55 shifts of atoms at interfaces or defects (with the right sign in 50 of the 51 of 0.3 eV or more), 0.33 eV (12.1%) in 16 shifts between layers (with the right sign in 16 of the 16 of 0.3 eV or more) and 0.42 eV (42% of a typical shift of 1 eV) in 38 lines counted from another element's or from a metal's Fermi level. Our marks are 25% with nine right signs in ten for each of the first two groups, and 0.5 eV for the third. By those, the first misses. Without GeO₂'s values, whose miss led us to change Ge's PAW file, the first group was 0.29 eV (26.6%) off, and the first misses. 49 more measured values have no calculated one. A measured peak's assignment to a bonding is itself often inferred, and some were measured on another shell, as Ga's and Ge's 3d. As a test of the frozen core, HSE06's shifts between gas molecules were set against all-electron ΔSCF in PySCF: N 1s was, on average over 5 shifts, 0.07 eV (2%) off. Each value is one atom's, in one small model, and atoms of one bonding differ by a few tenths of an eV in a glass. The core is frozen but for the hole."], "members": [{"member": "Al in place of Ti (built at Ti118), in the electrode's outer plane at interface 1: N88, bonded to the added Al, with bonds to five Ti and one Al", "r²SCAN": -0.31, "LAK": -0.32, "PBEsol": -0.3}, {"member": "La in place of Ti (built at Ti118), 0.5 Å outside the electrode's outer plane at interface 1: N107, bonded to the added La, with bonds to four Ti and one La", "r²SCAN": -0.53, "LAK": -0.56, "PBEsol": -0.5}, {"member": "La in place of Ti (built at Ti118), 0.5 Å outside the electrode's outer plane at interface 1: N116, bonded to the added La, with bonds to four Ti and one La", "r²SCAN": -0.53, "LAK": -0.55, "PBEsol": -0.5}, {"member": "Si in place of Ti (built at Ti118), 0.4 Å outside the electrode's outer plane at interface 1: N88, 2.7 Å from the defect's centre, with bonds to five Ti", "r²SCAN": -0.54, "LAK": -0.57, "PBEsol": -0.5}, {"member": "a vacancy of Ti (built at Ti118), in the electrode's outer plane at interface 1: N88, 2.3 Å from the defect's centre, with bonds to five Ti", "note": "With the defect, Ti111 lies 1.6 Å from its own site in the clean stack; 4 bonds beyond the defect's own atoms have formed or broken, so the changes include a rearrangement of the stack.", "r²SCAN": -0.56, "LAK": -0.58, "PBEsol": -0.55}], "agreement": {"margin": 0.1, "all methods": {"on_each_member's_sign": {"agree": 5, "disagree": 0}, "on_each_pair's_order": {"agree": 4, "disagree": 0, "too_close_to_tell": 6}}, "LAK against r²SCAN": {"on_each_member's_sign": {"agree": 5, "disagree": 0}, "on_each_pair's_order": {"agree": 4, "disagree": 0, "too_close_to_tell": 6}, "mean_difference": -0.022, "mean_absolute_difference_as_percent_of_the_mean_size": 4.5, "mean_absolute_difference_in_changes_between_members_as_percent_of_their_mean_size": 9.8}, "PBEsol against r²SCAN": {"on_each_member's_sign": {"agree": 5, "disagree": 0}, "on_each_pair's_order": {"agree": 4, "disagree": 0, "too_close_to_tell": 6}, "mean_difference": 0.024, "mean_absolute_difference_as_percent_of_the_mean_size": 4.9, "mean_absolute_difference_in_changes_between_members_as_percent_of_their_mean_size": 15.7}}}, {"quantity": "the change that the defect makes in an atom's O 1s binding energy, in eV", "methods_and_checks": ["XPS binding energies by ΔSCF in VASP 6.6.1, with plane waves to 420 eV and PAW potentials, in the meta-GGA r²SCAN, the meta-GGA LAK and the GGA PBEsol, each self-consistent. A binding energy is the total energy with one core electron taken from one atom, less the ground state's, with the atoms held. The valence electrons relax about the hole. The hole is spherical and has no spin, and the other core electrons are frozen, so there are no multiplets, spin–orbit splittings, satellites or widths. The structures were relaxed beforehand in our DFT code's r²SCAN. The runs have the one k-point (¼, ¼, 0), 0.2 eV of Gaussian smearing and no spin. The electron goes to the Fermi level, so the cell stays neutral. The hole's periodic images are removed by this study's own model of a Gaussian charge between grounded plates, with the oxide's calculated optical permittivity. The metal's electrons screen the hole, partly on its own atom, whose gain is counted in the bands within about 1 eV of the Fermi level. Holes are made only in the metal and within about 5.5 Å of it, since in so small a cell a further one and its images can pull the oxide's conduction band down to the Fermi level. The defect has the lowest form that a search found near its site, from starts that were built by rule or proposed by learned potentials. It's named as it was built, and its bonds show what it became. Only a few of the added and near atoms have a hole. Most near ones were picked for a bond to an added atom or for the largest change of their potential in our DFT code, so they aren't typical. The Fermi level sets its charge. Its own images are removed by that model too, with the static permittivity and a charge that is fitted to the far atoms' levels. Each binding energy is calculated as a difference from the same line in a gas, and put on an absolute scale by the measured O 1s at 539.9 eV in H₂O (as given in Huang, J. Chem. Theory Comput., 20, 7990, 2024). A shift uses no measured value. Against measurements, this study's HSE06 values (r²SCAN's at metals) were off on average by 0.32 eV (28.4%) in 55 shifts of atoms at interfaces or defects (with the right sign in 50 of the 51 of 0.3 eV or more), 0.33 eV (12.1%) in 16 shifts between layers (with the right sign in 16 of the 16 of 0.3 eV or more) and 0.42 eV (42% of a typical shift of 1 eV) in 38 lines counted from another element's or from a metal's Fermi level. Our marks are 25% with nine right signs in ten for each of the first two groups, and 0.5 eV for the third. By those, the first misses. Without GeO₂'s values, whose miss led us to change Ge's PAW file, the first group was 0.29 eV (26.6%) off, and the first misses. 49 more measured values have no calculated one. A measured peak's assignment to a bonding is itself often inferred, and some were measured on another shell, as Ga's and Ge's 3d. Of the shifts in the first two groups, O's 12 were 0.50 eV (32.1%) off. As a test of the frozen core, HSE06's shifts between gas molecules were set against all-electron ΔSCF in PySCF: O 1s was, on average over 15 shifts, 0.02 eV (1%) off. Each value is one atom's, in one small model, and atoms of one bonding differ by a few tenths of an eV in a glass. The core is frozen but for the hole."], "members": [{"member": "Al in place of Ti (built at Ti118), in the electrode's outer plane at interface 1: O123, bonded to the added Al, with bonds to two Hf and one Al", "r²SCAN": 0.27, "LAK": 0.28, "PBEsol": 0.25}, {"member": "La in place of Ti (built at Ti118), 0.5 Å outside the electrode's outer plane at interface 1: O123, bonded to the added La, with bonds to two Hf and one La", "r²SCAN": 0.02, "LAK": -0.01, "PBEsol": 0.03}, {"member": "Si in place of Ti (built at Ti118), 0.4 Å outside the electrode's outer plane at interface 1: O123, bonded to the added Si, with bonds to two Hf and one Si", "r²SCAN": 1.09, "LAK": 1.12, "PBEsol": 1.01}, {"member": "a vacancy of Ti (built at Ti118), in the electrode's outer plane at interface 1: O123, 2.0 Å from the defect's centre, with bonds to two Hf and one Ti", "note": "With the defect, Ti111 lies 1.6 Å from its own site in the clean stack; 4 bonds beyond the defect's own atoms have formed or broken, so the changes include a rearrangement of the stack.", "r²SCAN": 0.49, "LAK": 0.5, "PBEsol": 0.44}], "agreement": {"margin": 0.1, "all methods": {"on_each_member's_sign": {"agree": 3, "disagree": 0, "too_close_to_tell": 1}, "on_each_pair's_order": {"agree": 6, "disagree": 0}}, "LAK against r²SCAN": {"on_each_member's_sign": {"agree": 3, "disagree": 0, "too_close_to_tell": 1}, "on_each_pair's_order": {"agree": 6, "disagree": 0}, "mean_difference": 0.005, "mean_absolute_difference_as_percent_of_the_mean_size": 4.3, "mean_absolute_difference_in_changes_between_members_as_percent_of_their_mean_size": 5.2}, "PBEsol against r²SCAN": {"on_each_member's_sign": {"agree": 3, "disagree": 0, "too_close_to_tell": 1}, "on_each_pair's_order": {"agree": 6, "disagree": 0}, "mean_difference": -0.035, "mean_absolute_difference_as_percent_of_the_mean_size": 8.6, "mean_absolute_difference_in_changes_between_members_as_percent_of_their_mean_size": 8.7}}}]}